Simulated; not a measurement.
{"formula": "C26H30Cl2F2N4O2Pd", "space_group": "P-1", "property": "electric field gradients and quadrupole couplings", "method": {"name": "r²SCAN+rVV10", "program": "dft", "known_error": "In our tests on 74 crystals, 83 quadrupole couplings of various elements lay typically 10% from the measured ones, and within 25% four times in five, though small ones can be far off."}, "notes": ["The gradients are for atoms at rest. Vzz is the tensor's principal value of largest size. A coupling is the size of eQVzz/h, for the isotope's tabulated quadrupole moment Q (Stone, IAEA, INDC(NDS)-0833, 2021). A site's number counts its element's sites in the structure's order.", "Our tests had no ²H, and no ¹⁴N in a molecule. Where water or a CH₃, NH₃ or NH₄ group turns, a measured coupling is an average, and can be far smaller.", "The remaining notes are on the crystal's structure and ground state.", "In a crystal of molecules, the gap in r²SCAN+rVV10 was typically 35 to 45% narrower than by G₀W₀ in our tests."], "caution": "Some of these results are doubtful; see the notes after them.", "structure": {"cell": {"a": 7.058, "b": 9.301, "c": 10.74, "alpha": 107.43, "beta": 103.42, "gamma": 102.59}, "sites": [["N", "2i", 0.2221, 0.201, 0.1375], ["N", "2i", 0.2627, 0.1148, 0.32], ["H", "2i", 0.0469, 0.3929, 0.6442], ["H", "2i", 0.0354, 0.4002, 0.0569], ["H", "2i", 0.1119, 0.8174, 0.2825], ["H", "2i", 0.2005, 0.5049, 0.2288], ["H", "2i", 0.1661, 0.2271, 0.8825], ["H", "2i", 0.2374, 0.9135, 0.7792], ["H", "2i", 0.1574, 0.0114, 0.2521], ["H", "2i", 0.2621, 0.5553, 0.0938], ["H", "2i", 0.3894, 0.1323, 0.7055], ["H", "2i", 0.3645, 0.6484, 0.8263], ["H", "2i", 0.4034, 0.375, 0.9329], ["H", "2i", 0.377, 0.6383, 0.5975], ["H", "2i", 0.399, 0.1874, 0.9424], ["H", "2i", 0.4098, 0.4623, 0.7643], ["H", "2i", 0.4428, 0.4648, 0.3965], ["Pd", "1a", 0, 0, 0], ["C", "2i", 0.0459, 0.7234, 0.4306], ["C", "2i", 0.0821, 0.7544, 0.5698], ["C", "2i", 0.1336, 0.8441, 0.3914], ["C", "2i", 0.1947, 0.4565, 0.1214], ["C", "2i", 0.2082, 0.8978, 0.6714], ["C", "2i", 0.252, 0.9935, 0.4902], ["C", "2i", 0.292, 0.0174, 0.6299], ["C", "2i", 0.3188, 0.2234, 0.263], ["C", "2i", 0.3158, 0.3384, 0.1021], ["C", "2i", 0.3212, 0.2776, 0.9558], ["C", "2i", 0.3359, 0.1331, 0.457], ["C", "2i", 0.47, 0.5893, 0.7893], ["C", "2i", 0.4929, 0.374, 0.3339], ["O", "2i", 0.4546, 0.2576, 0.5448], ["Cl", "2i", 0.2411, 0.869, 0.0263], ["F", "2i", -0.0076, 0.6392, 0.6086]], "relaxed_in": "r²SCAN+rVV10", "starting_structure": "a measured one from the Crystallography Open Database"}, "values": {"sites": {"N1": {"Vzz_1e21_V_per_m2": 3.04, "asymmetry": 0.28, "isotope": "14N", "quadrupole_coupling_size_MHz": 1.5, "highest_NQR_line_MHz": 1.23}, "N2": {"Vzz_1e21_V_per_m2": -7.17, "asymmetry": 0.26, "isotope": "14N", "quadrupole_coupling_size_MHz": 3.54, "highest_NQR_line_MHz": 2.89}, "H1": {"Vzz_1e21_V_per_m2": 2.89, "asymmetry": 0.07, "isotope": "2H", "quadrupole_coupling_size_MHz": 0.2, "highest_NQR_line_MHz": 0.153}, "H2": {"Vzz_1e21_V_per_m2": 2.78, "asymmetry": 0.03, "isotope": "2H", "quadrupole_coupling_size_MHz": 0.192, "highest_NQR_line_MHz": 0.145}, "H3": {"Vzz_1e21_V_per_m2": 2.83, "asymmetry": 0.09, "isotope": "2H", "quadrupole_coupling_size_MHz": 0.196, "highest_NQR_line_MHz": 0.151}, "H4": {"Vzz_1e21_V_per_m2": 2.79, "asymmetry": 0.05, "isotope": "2H", "quadrupole_coupling_size_MHz": 0.193, "highest_NQR_line_MHz": 0.147}, "H5": {"Vzz_1e21_V_per_m2": 2.85, "asymmetry": 0.02, "isotope": "2H", "quadrupole_coupling_size_MHz": 0.197, "highest_NQR_line_MHz": 0.149}, "H6": {"Vzz_1e21_V_per_m2": 2.74, "asymmetry": 0.06, "isotope": "2H", "quadrupole_coupling_size_MHz": 0.19, "highest_NQR_line_MHz": 0.145}, "H7": {"Vzz_1e21_V_per_m2": 3.5, "asymmetry": 0.2, "isotope": "2H", "quadrupole_coupling_size_MHz": 0.242, "highest_NQR_line_MHz": 0.193}, "H8": {"Vzz_1e21_V_per_m2": 2.77, "asymmetry": 0.04, "isotope": "2H", "quadrupole_coupling_size_MHz": 0.191, "highest_NQR_line_MHz": 0.145}, "H9": {"Vzz_1e21_V_per_m2": 2.85, "asymmetry": 0.04, "isotope": "2H", "quadrupole_coupling_size_MHz": 0.197, "highest_NQR_line_MHz": 0.149}, "H10": {"Vzz_1e21_V_per_m2": 2.65, "asymmetry": 0.02, "isotope": "2H", "quadrupole_coupling_size_MHz": 0.183, "highest_NQR_line_MHz": 0.138}, "H11": {"Vzz_1e21_V_per_m2": 2.84, "asymmetry": 0.03, "isotope": "2H", "quadrupole_coupling_size_MHz": 0.196, "highest_NQR_line_MHz": 0.149}, "H12": {"Vzz_1e21_V_per_m2": 2.83, "asymmetry": 0.02, "isotope": "2H", "quadrupole_coupling_size_MHz": 0.196, "highest_NQR_line_MHz": 0.148}, "H13": {"Vzz_1e21_V_per_m2": 2.73, "asymmetry": 0.03, "isotope": "2H", "quadrupole_coupling_size_MHz": 0.189, "highest_NQR_line_MHz": 0.143}, "H14": {"Vzz_1e21_V_per_m2": 2.79, "asymmetry": 0.02, "isotope": "2H", "quadrupole_coupling_size_MHz": 0.193, "highest_NQR_line_MHz": 0.146}, "H15": {"Vzz_1e21_V_per_m2": 2.72, "asymmetry": 0.01, "isotope": "2H", "quadrupole_coupling_size_MHz": 0.188, "highest_NQR_line_MHz": 0.141}, "Pd": {"Vzz_1e21_V_per_m2": null}, "C1": {"Vzz_1e21_V_per_m2": 2.27, "asymmetry": 0.21}, "C2": {"Vzz_1e21_V_per_m2": -4.65, "asymmetry": 0.67}, "C3": {"Vzz_1e21_V_per_m2": 3.03, "asymmetry": 0.07}, "C4": {"Vzz_1e21_V_per_m2": 0.92, "asymmetry": 0.69}, "C5": {"Vzz_1e21_V_per_m2": 2.49, "asymmetry": 0.26}, "C6": {"Vzz_1e21_V_per_m2": 1.78, "asymmetry": 0.73}, "C7": {"Vzz_1e21_V_per_m2": 3.49, "asymmetry": 0.11}, "C8": {"Vzz_1e21_V_per_m2": 2.86, "asymmetry": 0.93}, "C9": {"Vzz_1e21_V_per_m2": 3.08, "asymmetry": 0.01}, "C10": {"Vzz_1e21_V_per_m2": 0.54, "asymmetry": 0.89}, "C11": {"Vzz_1e21_V_per_m2": 3.26, "asymmetry": 0.85}, "C12": {"Vzz_1e21_V_per_m2": -0.86, "asymmetry": 0.91}, "C13": {"Vzz_1e21_V_per_m2": 1.48, "asymmetry": 0.31}, "O": {"Vzz_1e21_V_per_m2": -15.6, "asymmetry": 0.08, "isotope": "17O", "quadrupole_coupling_size_MHz": 9.69, "highest_NQR_line_MHz": 2.9}, "Cl": {"Vzz_1e21_V_per_m2": 19.4, "asymmetry": 0.28, "Vzz_axis": "towards a neighbouring Pd", "isotope": "35Cl", "quadrupole_coupling_size_MHz": 38.3, "highest_NQR_line_MHz": 19.4}, "F": {"Vzz_1e21_V_per_m2": 27.1, "asymmetry": 0.23}}}, "ground_state": {"method": "r²SCAN+rVV10", "program": "dft", "energy_above_hull_meV_per_atom": 197, "magnetic_order": "none"}, "notes_on_the_results": {"notes": ["In 10²¹ V/m², Vzz comes out as −8.14 (asymmetry 0.51) at Pd. That isn't given as a value, since it's what is left of large parts that cancel, on which our codes have disagreed.", "By Löwdin's projections, Cl's p orbital along the axis of Vzz holds 1.63 electrons, and the two across it 1.96 each on average. These counts move charge from anions to cations, so they compare only between sites with like neighbours, and to about 0.03 electron. In our tests such counts followed large changes of a gradient, but not always those of about 10%.", "Where the asymmetry is near 1, Vzz's sign and axis say little.", "The remaining notes are on the crystal's structure and ground state.", "Its volume ends 5% smaller than in the measured structure from which it began. The calculation leaves out thermal and zero-point expansion."]}, "run_times": {"this_property": ["r²SCAN+rVV10 single point with electric field gradients (67 atoms, 80 k-points): 77 s on 16 vCPUs (Intel Xeon).", "r²SCAN+rVV10 single point (67 atoms, 80 k-points): 49 s on 16 vCPUs (AMD EPYC).", "Together these used 34 vCPU-minutes."]}}